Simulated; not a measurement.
{"formula": "Rb2Ag2HfTe4", "space_group": "C222", "property": "spin–orbit splittings at the band edges", "method": {"name": "r²SCAN with spin–orbit coupling", "program": "dft", "known_error": "In our tests on 11 semiconductors with no atom heavier than tellurium, r²SCAN's split-off energies were typically 5% under the measured ones (in Carrier and Wei, arXiv:cond-mat/0403409), while its gaps are usually too narrow, and its spin splittings have had only one test against measurement (Sakano et al., arXiv:1205.3005)."}, "notes": ["The bands, and so the gap, were made self-consistent with spin–orbit coupling, with no atom moved.", "Coordinates of k are in the reciprocal axes of the conventional cell.", "The remaining notes are on the crystal's structure and ground state.", "r²SCAN+rVV10 puts Cu's and Ag's filled d levels too high, so such a compound's gap is typically 0.6 to 1.1 eV too narrow, and can close."], "structure": {"cell": {"a": 6.461, "b": 14.797, "c": 6.446}, "sites": [["Rb", "4k", 0.25, 0.25, 0.2566], ["Ag", "2a", 0, 0, 0], ["Ag", "2c", 0.5, 0, 0.5], ["Hf", "2b", 0, 0.5, 0], ["Te", "8l", 0.2414, 0.3896, 0.7592]], "relaxed_in": "r²SCAN+rVV10", "starting_structure": "a calculated one, made by putting other elements into a structure from the Materials Project or the Crystallography Open Database and relaxing it with the learned potential PET-OMat"}, "values": {"r²SCAN_gap_without_the_coupling_eV": 1.7, "r²SCAN_gap_with_the_coupling_eV": 1.69, "valence_top_at": "near k = (0.03, 0, 0.49)", "conduction_bottom_at": "near k = (0.01, 1, 0.01)", "valence_spin_splitting_meV": 10, "valence_spin_splitting_coefficient_α_eV_Å": 0.18, "conduction_spin_splitting_meV": 6, "conduction_spin_splitting_coefficient_α_eV_Å": 0.21}, "ground_state": {"method": "r²SCAN+rVV10", "program": "dft", "energy_above_hull_meV_per_atom": 0, "magnetic_order": "none"}, "notes_on_the_results": {"notes": ["Without the coupling, neither edge is a threefold level that lies clear of the other bands, so no split-off energy is given.", "Spins at the valence edge: the band's two branches lie 9.5 meV apart. The edge lies 0.030 Å⁻¹ from the zone-boundary point k = (0, 0, 0.5), where time reversal makes them meet, and 1.6 meV higher than the band there. Near that point they part by 2αk, with a linear coefficient α of 0.18 eV Å along [1 0 0], 0.12 along [0 1 0], and next to nothing at right angles to both. The spins point towards the point or away from it, in a radial pattern. Their component along any one axis makes up at most 68% of their squared length, with each direction of k weighted by its splitting squared. Rashba's pattern makes up 0% of the spins' squared length, with the same weights.", "Spins at the conduction edge: the band's two branches lie 6.0 meV apart. The edge lies 0.015 Å⁻¹ from the zone-boundary point k = (0, 1, 0), where time reversal makes them meet, and under 1 meV lower than the band there. Near that point they part by 2αk, with a linear coefficient α of 0.21 eV Å along [1 0 0], 0.11 along [0 0 1], and next to nothing at right angles to both. The spins turn the opposite way to k as k goes round the point, in Dresselhaus's pattern. Their component along any one axis makes up at most 78% of their squared length, with each direction of k weighted by its splitting squared. Rashba's pattern makes up 0% of the spins' squared length, with the same weights."]}, "run_times": {"this_property": ["r²SCAN single point, 2 runs (9 atoms): 6 s (36 k-points) and 42 s (128 k-points) on 4 vCPUs.", "r²SCAN single point with band energies, 3 runs (9 atoms, 36 k-points): from 22 s (bands at 13 k-points) to 54 s (bands at 63 k-points) on 4 vCPUs (Intel Xeon), summing to 1.7 min.", "r²SCAN+SOC single point with band energies (9 atoms, 36 k-points, with a search for the band edges over many further k-points): 47 s on 16 vCPUs (Intel Xeon).", "Together these used 22 vCPU-minutes."]}}